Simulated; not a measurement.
{"formula": "MoO2", "space_group": "P4_2/mnm", "property": "shifts of the vibrations at Γ with pressure", "method": {"name": "harmonic modes at Γ, from force constants by displacements in r²SCAN+U, in cells with 2% less and more volume, with the shape and atoms relaxed, in the same magnetic order", "program": "The DFT code, with our own scripts for the modes and their slopes", "known_error": "In our only test on a metal, Sb, the slope was nearly twice the measured one, while in 14 insulators without moments, half of 62 measured slopes, all under 10 cm⁻¹ per GPa, were met within 0.4."}, "notes": ["A Grüneisen parameter is −d ln ν/d ln V, and a slope is that times the frequency over the bulk modulus, both at zero pressure and 0 K.", "In our tests, two codes' Grüneisen parameters differed by up to 0.15 for lines above 170 cm⁻¹, and mostly by up to 0.4 for those from 90 to 150, and none under 90 was compared. For a line near 90 cm⁻¹ that pressure softens fast, they were −5.9 and −4.4.", "The k-points can move a metal's low modes far: in our tests a denser mesh raised one by half in one metal, and made a large imaginary one real in another.", "The remaining notes are on the crystal's structure and ground state.", "r²SCAN+U can choose the wrong magnetic order, or give one to a crystal that really has none."], "caution": "Some of these results are doubtful; see the notes after them.", "values": {"highest_mode_slope_cm-1_per_GPa": 5.7, "highest_mode_gruneisen_parameter": 2.43, "least_gruneisen_parameter_of_modes_from_50_cm-1": -4.6, "modes": [{"frequency_cm-1": 156, "symmetry": "B1g", "allowed_in": "Raman", "gruneisen_parameter": -4.6, "slope_cm-1_per_GPa": -3.0, "kinetic_energy_and_motion": "O 100%"}, {"frequency_cm-1": 185, "symmetry": "B1u", "allowed_in": "neither Raman nor infrared", "gruneisen_parameter": 1.01, "slope_cm-1_per_GPa": 0.8, "kinetic_energy_and_motion": "Mo 96%"}, {"frequency_cm-1": 302, "symmetry": "Eu", "allowed_in": "infrared", "gruneisen_parameter": 0.93, "slope_cm-1_per_GPa": 1.2, "kinetic_energy_and_motion": "Mo 88%"}, {"frequency_cm-1": 367, "symmetry": "Eu", "allowed_in": "infrared", "gruneisen_parameter": 0.45, "slope_cm-1_per_GPa": 0.7, "kinetic_energy_and_motion": "O 71%, Mo 29%"}, {"frequency_cm-1": 388, "symmetry": "A2g", "allowed_in": "neither Raman nor infrared", "gruneisen_parameter": 0.01, "slope_cm-1_per_GPa": 0.0, "kinetic_energy_and_motion": "O 100%"}, {"frequency_cm-1": 430, "symmetry": "Eg", "allowed_in": "Raman", "gruneisen_parameter": 2.25, "slope_cm-1_per_GPa": 4.0, "kinetic_energy_and_motion": "O 100%; stretches Mo–O"}, {"frequency_cm-1": 473, "symmetry": "A2u", "allowed_in": "infrared", "gruneisen_parameter": 1.75, "slope_cm-1_per_GPa": 3.4, "kinetic_energy_and_motion": "O 75%, Mo 25%; stretches Mo–O"}, {"frequency_cm-1": 520, "symmetry": "B2g", "allowed_in": "Raman", "gruneisen_parameter": 2.36, "slope_cm-1_per_GPa": 5.1, "kinetic_energy_and_motion": "O 100%; stretches Mo–O"}, {"frequency_cm-1": 526, "symmetry": "B1u", "allowed_in": "neither Raman nor infrared", "gruneisen_parameter": 1.65, "slope_cm-1_per_GPa": 3.6, "kinetic_energy_and_motion": "O 96%; stretches Mo–O"}, {"frequency_cm-1": 542, "symmetry": "Eu", "allowed_in": "infrared", "gruneisen_parameter": 2.28, "slope_cm-1_per_GPa": 5.1, "kinetic_energy_and_motion": "O 92%; stretches Mo–O"}, {"frequency_cm-1": 565, "symmetry": "A1g", "allowed_in": "Raman", "gruneisen_parameter": 2.43, "slope_cm-1_per_GPa": 5.7, "kinetic_energy_and_motion": "O 100%; stretches Mo–O"}], "bulk_modulus_GPa": 242, "percent_change_of_axes_for_1_percent_of_volume": {"a": 0.4, "c": 0.21}}, "structure": {"cell": {"a": 4.655, "c": 3.201}, "sites": [["Mo", "2a", 0, 0, 0], ["O", "4f", 0.3033, 0.3033, 0]], "relaxed_in": "r²SCAN+U (U = 2.7 eV on Mo)", "starting_structure": "a calculated one from the Materials Project"}, "ground_state": {"method": "r²SCAN+U", "program": "dft", "energy_above_hull_meV_per_atom": 0, "magnetic_order": "ferromagnetic"}, "notes_on_the_results": {"notes": ["If it's really a metal, free electrons largely hide the infrared lines.", "A separate calculation of its harmonic spectrum, by frozen waves, found no imaginary mode at its own wavevectors.", "The remaining notes are on the crystal's structure and ground state.", "Learned potentials relaxed some other structures of this formula and put them higher, and DFT didn't calculate them, so one may still be lower.", "The crystal comes out as a metal with its U, which suits insulators: a U favours moments, and an order of charges or orbitals that would open a gap can be missed.", "A U works against bonds between atoms of Mo or W, and favours moments in their place: in our tests with r²SCAN, it removed the pairs of MoO₂'s measured structure, and took the real La₂Mo₂O₇ from 9 to 67 meV per atom above the hull. Here such atoms have moments and lie near enough to bond, so those moments, the structure and any gap may be false, and the crystal may seem more stable than it is."]}, "run_times": {"this_property": ["r²SCAN+U relaxation in a fixed cell, 5 runs (6 atoms, 1,296 k-points, spin-polarised): from 7 s (1 step) to 14 s (3 steps) on 16 vCPUs (AMD EPYC), summing to 50 s.", "r²SCAN+U finite-difference Γ-point phonons with their ground state, 3 runs (6 atoms, 1,296 k-points, spin-polarised): 89 s to 1.9 min each on 16 vCPUs (AMD EPYC), summing to 5.3 min.", "Together these used 98 vCPU-minutes."]}}